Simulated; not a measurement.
{"formula": "BaRhGe2", "space_group": "Cmcm", "property": "optical response and colour of a metal", "method": {"name": "r²SCAN", "program": "dft", "known_error": "In our tests on 21 metals, its reflectance near 633 nm missed the measured one by 4 percentage points in the median, but by 19 to 28 in copper, TiN and AuAl₂, and in an earlier test by 38 in VN."}, "notes": ["The spectrum is that of independent particles, without local fields or spin–orbit coupling. The free electrons' damping isn't calculated, but taken as 0.1 eV. The transitions between bands are smeared by 0.1 eV, and their lifetimes, which would smooth peaks and dips, are left out.", "A reflectance is a flat surface's at normal incidence, and the colour is that of its mirror reflection in daylight. They and ε are means over polarisations. The film is free-standing and has that mean ε, and the sunlight is AM1.5G. The sphere is far smaller than the wavelength, and a value for a range is a mean over photon energy.", "The lowest plasmon is taken as the first energy at which ε₁ rises through zero with an ε₂ under 2, or under 5 if that zero is sharp. The strongest peak of energy loss can lie far higher. Over 8 eV ε₁ often grazes zero, so the plasmon can be many eV wide, and another zero could have counted. Its energy hasn't been tested against measurement."], "structure": {"cell": {"a": 4.733, "b": 17.793, "c": 4.337}, "sites": [["Ba", "4c", 0, 0.1055, 0.25], ["Rh", "4c", 0, 0.3161, 0.25], ["Ge", "4c", 0, 0.4574, 0.25], ["Ge", "4c", 0, 0.7513, 0.25]], "relaxed_in": "r²SCAN", "starting_structure": "a guess, made by putting other elements into a known structure and scaling its cell"}, "values": {"unscreened_plasma_energy_of_free_electrons_eV": 3.94, "least_unscreened_plasma_energy_over_polarisations_eV": 2.42, "polarisation_of_plasmon_and_onset": "along c", "lowest_plasmon_eV": 11.86, "interband_onset_eV": null, "reflectance_percent": {"450 nm": 36, "550 nm": 44, "633 nm": 49, "650 nm": 51}, "permittivity_at_633_nm": {"ε1": -3.0, "ε2": 11}, "interband_ε2": {"0.5 eV": 34, "0.75 eV": 44, "1 eV": 36, "1.25 eV": 21, "1.5 eV": 15, "2 eV": 11, "3 eV": 8.6, "5 eV": 7.3}, "plasmonic_quality_−ε1/ε2_at_633_nm": 0.27, "colour_CIELAB": {"L*": 72, "a*": 1, "b*": 9, "C*": 9}, "sunlight_absorbed_by_an_opaque_piece_percent": 45, "daylight_through_a_10_nm_film_percent": 40, "width_of_hyperbolic_range_eV": 0.0, "absorption_of_a_small_sphere_in_water_um2_per_um3": {"400 to 700 nm": 23, "700 to 1350 nm": 7.5}, "mean_interband_ε2_from_800_to_2500_nm": 30}, "ground_state": {"method": "r²SCAN", "program": "dft", "energy_above_hull_meV_per_atom": 114, "magnetic_order": "none"}, "notes_on_the_results": {"notes": ["The free electrons' plasma energy is 3.94 eV (3.5 along a, 2.4 along b and 5.3 along c). The plasmon is given for light polarised along c, where the crystal conducts best. That polarisation's ε₁ first rises through zero at 2.20 eV, but with an ε₂ of 11 that is too damped to count as a plasmon. The lowest zero that is sharp, or has little loss, is the plasmon at 11.86 eV.", "For light polarised along c, the ε₂ of the transitions between bands is already over 1 at 0.3 eV, the lowest energy that is looked at, so no onset is given. A clear window, in which it stays under 1 just above the plasmon, is looked for only where the plasmon lies under 5 eV.", "At 633 nm, by axis, ε is −0.36 + 8.0i along a, −3.2 + 14i along b and −5.3 + 11i along c. Depending on the polarisation, it reflects 39% along a, 53% along b and 56% along c, a contrast of 17 points.", "The absorption of a small sphere of it in water has no strong, clear peak between 0.5 and 5 eV, but rises to 54 μm² per μm³ by 5 eV. The sphere's plasmon needs ε₁ near −3.5 and a small ε₂.", "From 2.72 eV to 5.71 eV, ε₁ is negative for one polarisation and positive for another, and that is the widest of several such stretches. But to count as hyperbolic it has to be larger in size than ε₂ in both, and no such range is 0.05 eV wide. Within that stretch it comes nearest at 3.88 eV, where ε is 3.4 + 7.5i along a, −0.56 + 8.4i along b and −1.8 + 7.5i along c."]}, "run_times": {"this_property": ["r²SCAN single point with independent-particle optics (8 atoms, 324 k-points, 130 bands, k·p interpolation between the k-points): 2.1 min on 4 vCPUs (AMD EPYC)."]}}